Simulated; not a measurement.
{"subject": "a clean grain boundary", "material": "Al (fcc)", "boundary": "Σ9 (5 5 11)/(1 1 13)[1-10] asymmetric tilt boundary", "method": "Plane-wave PAW DFT in our DFT code, at 0 K, without vibrations or spin–orbit coupling. The cell is a periodic bicrystal of 97 atoms, with two equivalent boundaries about 15 Å apart. r²SCAN relaxed its atoms (to 0.01 eV/Å, from a shaken start in place of the program's test for saddles) and its third vector, with the other two held at r²SCAN's bulk lattice. The boundary's energy is the bicrystal's excess over the perfect crystal, on the same k-points in the plane. The work of separation is the energy to part one boundary into two faces in the same repeat, so it has no plastic work and no larger reconstruction. The faces are as the cut leaves them, and may keep part of the boundary. r²SCAN relaxed the faces on a coarser mesh, and their energy is on the bicrystal's. The values in PBEsol and RPBE are single points on r²SCAN's structures, scaled evenly to each method's own bulk volume. The bicrystal's mesh has 138 k-points, a Gaussian smearing of 0.15 eV is extrapolated to none, and the smooth cutoff's middle is 450 eV in r²SCAN, 450 eV in PBEsol and 450 eV in RPBE. The search for lower electronic states was on for these energies.", "search": "Potentials only proposed the structures. 1,838 trials, many with annealing, varied the grains' slide and the boundary's number of atoms, in repeats of up to 2 coincidence cells. Most ran on the learned potential NEP89, and the learned potential PET-MAD ranked the best. The first two searches, which were independent, ended on the same energy. r²SCAN relaxed 3 candidates, and this is the lowest that ended soundly, or the simplest within 0.003 J/m² plus 0.7% of it. The cut is the weakest that the potential found among 77 flat and wavy ones, with the two weakest compared in r²SCAN.", "lab_check": "This sort missed its lab check, of clean boundaries in metals. The median of three of our higher-energy boundaries stood for a polycrystal. The energies were measured hot, and ours are at 0 K. Works of separation are unchecked.", "our_tests": "These are of samples from all our crystals. Of 62 boundaries searched again, about three times as long and from other seeds, 4 fell by 3 to 5% in energy and no other by over 1%. In 30, grains 1.7 times as thick changed the energy by 1.3% on average (at most 6.5%), and the excess volume by 0.03 Å (10% of its mean). Relaxing 13 again, with no symmetry and the program's own tolerances and test for saddles, left 12 within 0.5%, while one grain of the other transformed. On six, VASP's r²SCAN was within 3% of our DFT code's in the work of separation, and in the energy within 4%, or 0.003 J/m² for a twin of 0.02.", "doubts": ["Some of these results are doubtful; see the notes after them."], "geometry": {"disorientation_deg": 38.9, "lower_grain's_directions": {"x": "[1-10]", "y": "[11 11 -10]"}, "r²SCAN_lattice_constants_A": [3.995, 3.995, 3.995], "in_series": ["the misorientation of the (114) twin, on other planes through [1-10], at 13.3° (the plane's inclination to (114))"]}, "boundary_energy_J_m2": {"r²SCAN": 0.524, "PBEsol": 0.431, "RPBE": 0.384}, "work_of_separation_J_m2": {"r²SCAN": 1.71, "PBEsol": 1.86, "RPBE": 1.42}, "agreement": "The methods agree on the sign of the boundary's energy, and span 27% of r²SCAN's value. The methods agree on the sign of the work of separation, and span 26% of r²SCAN's value.", "r²SCAN_plain_faces": {"about": "r²SCAN relaxed the perfect crystal's slab, 14 Å thick or more and in its smallest repeat, at the flat cut on this plane that the potential found weakest. Where the grains' planes differ, it's the mean of their two slabs. The work to those faces is the work of that cleaving less the boundary's energy.", "work_of_cleaving_the_perfect_crystal_J_m2": 2.18, "work_of_separation_to_those_faces_J_m2": 1.66}, "r²SCAN_form": {"about": "A bond joins atoms within 3.41 Å. An atom is disturbed if its nearest shells, of twelve or more atoms, lie, as a root mean square, over a tenth of the shortest bond from their places in either grain. A hole's radius is the distance from its middle to the nearest nucleus. Counts are for one boundary.", "excess_volume_A3_per_A2": 0.27, "repeat_in_coincidence_cells": 1, "repeat's_area_A2": 52.2, "the_boundary's_plane_is": "no mirror or glide plane", "disturbed_atoms_per_nm2": 30.7, "net_bonds_missing_per_nm2": 9.6, "bonds_cut_in_separation_per_nm2": 42.2, "shortest_distances_A": {"bicrystal": {"Al–Al": 2.64}, "bulk": {"Al–Al": 2.82}}, "roomiest_hole's_radius_A": {"bicrystal": 2.2, "bulk": 2.0}}, "r²SCAN_sites": {"about": "The 12 most disturbed of the boundary's unlike sites, and then the bulk's.", "columns": ["element", "height_over_the_boundary_A", "in_each_repeat", "bonds", "shortest_bond_A", "mean_bond_A", "voronoi_volume_A3"], "rows": [["Al", 0.32, 1, 11, 2.8, 2.85, 17.2], ["Al", -1.43, 1, 11, 2.7, 2.77, 15.7], ["Al", -0.51, 1, 12, 2.82, 2.87, 16.9], ["Al", 0.98, 1, 12, 2.68, 2.84, 15.9], ["Al", 0.61, 1, 13, 2.82, 3.03, 19.1], ["Al", -0.91, 1, 11, 2.65, 2.8, 16.0], ["Al", 0.53, 1, 11, 2.7, 2.81, 16.5], ["Al", -1.72, 1, 12, 2.8, 2.85, 16.3], ["Al", 0.25, 1, 11, 2.64, 2.79, 16.0], ["Al", 2.92, 1, 11, 2.68, 2.78, 15.9], ["Al", 1.28, 1, 11, 2.72, 2.85, 17.1], ["Al", -1.4, 1, 11, 2.72, 2.85, 17.1], ["Al", "bulk", null, 12, 2.82, 2.82, 15.9]]}, "r²SCAN_other_forms": [{"repeat_in_coincidence_cells": 1, "boundary_energy_J_m2": 0.527, "excess_volume_A3_per_A2": 0.24}, {"repeat_in_coincidence_cells": 1, "boundary_energy_J_m2": 0.534, "excess_volume_A3_per_A2": 0.29}], "r²SCAN_structure": {"about": "The relaxed bicrystal, in Cartesian Å. One boundary lies at z = 15.08, and the other at about -1.", "cell": [[2.825, 0.0, 0.0], [-1.412, 18.469, 0.0], [0.0, 7.286, 30.163]], "atoms": ["Al 1.41 0.82 0.32", "Al 1.41 7.61 0.36", "Al 0.00 12.52 0.65", "Al 0.00 5.39 1.26", "Al 1.41 17.14 1.27", "Al 1.41 10.19 1.49", "Al 1.41 3.15 1.95", "Al 0.00 14.85 2.25", "Al 0.00 7.91 2.67", "Al 0.00 0.96 2.87", "Al 1.41 12.55 3.11", "Al 1.41 5.60 3.61", "Al 0.00 17.19 3.76", "Al 0.00 10.29 4.03", "Al 0.00 3.33 4.43", "Al 1.41 14.92 4.68", "Al 1.41 8.00 5.07", "Al 0.00 19.54 5.33", "Al 0.00 12.65 5.56", "Al 0.00 5.72 6.01", "Al 1.41 17.29 6.22", "Al 1.41 10.37 6.50", "Al 1.41 3.45 6.88", "Al 0.00 15.02 7.12", "Al 0.00 8.09 7.51", "Al 1.41 19.65 7.79", "Al 1.41 12.75 7.99", "Al 1.41 5.82 8.45", "Al 0.00 17.39 8.67", "Al 0.00 10.46 8.93", "Al 0.00 3.55 9.33", "Al 1.41 15.14 9.58", "Al 1.41 8.18 9.97", "Al 0.00 19.75 10.24", "Al 0.00 12.86 10.40", "Al 0.00 5.91 10.89", "Al 1.41 17.51 11.13", "Al 1.41 10.56 11.33", "Al 1.41 3.62 11.76", "Al 0.00 15.32 12.05", "Al 0.00 8.28 12.52", "Al 1.41 19.80 12.73", "Al 1.41 13.08 12.74", "Al 1.41 5.95 13.36", "Al 0.00 10.86 13.65", "Al 0.00 17.64 13.68", "Al 0.00 3.56 14.17", "Al 1.41 15.34 14.57", "Al 1.41 12.60 15.34", "Al 0.00 7.24 15.40", "Al 1.41 9.65 15.61", "Al 0.00 20.01 15.69", "Al 1.41 4.82 16.06", "Al 0.00 17.18 16.36", "Al 0.00 14.40 16.87", "Al 0.00 11.47 17.37", "Al 0.00 8.75 17.78", "Al 1.41 21.68 17.87", "Al 0.00 6.08 18.00", "Al 1.41 18.91 18.07", "Al 1.41 16.08 18.58", "Al 1.41 13.22 19.04", "Al 1.41 10.39 19.54", "Al 1.41 7.60 19.89", "Al 0.00 23.26 19.99", "Al 0.00 20.51 20.04", "Al 0.00 17.74 20.32", "Al 0.00 14.89 20.75", "Al 0.00 12.05 21.23", "Al 0.00 9.22 21.69", "Al 0.00 6.40 21.97", "Al 1.41 22.11 22.08", "Al 1.41 19.35 22.20", "Al 1.41 16.54 22.48", "Al 1.41 13.70 22.94", "Al 1.41 10.86 23.41", "Al 1.41 8.01 23.85", "Al 0.00 23.71 24.13", "Al 0.00 20.96 24.18", "Al 0.00 18.15 24.27", "Al 0.00 15.37 24.62", "Al 0.00 12.53 25.13", "Al 0.00 9.67 25.59", "Al 0.00 6.84 26.09", "Al 1.41 19.67 26.16", "Al 1.41 22.55 26.30", "Al 1.41 17.00 26.38", "Al 1.41 14.28 26.79", "Al 1.41 11.36 27.30", "Al 1.41 8.57 27.81", "Al 0.00 20.93 28.11", "Al 0.00 24.21 28.47", "Al 0.00 16.11 28.56", "Al 1.41 18.51 28.77", "Al 0.00 13.16 28.83", "Al 0.00 10.42 29.60", "Al 1.41 22.20 30.00"]}, "notes_on_the_results": {"doubts": ["The grains are distorted even in their middles (an atom's neighbours lie up to 0.15 Å from their places), so the two boundaries interact. ", "Its other forms may differ from it only in their grains' thickness."]}, "run_times": ["search for the boundary's low forms, on the learned potential NEP89 (in LAMMPS) and the learned potential PET-MAD, 2 runs: 373 to 1,103 s each on 16 vCPUs (AMD EPYC, Intel Xeon).", "r²SCAN relaxation of the bulk, in our DFT code (1 atoms): 8 s on 16 vCPUs (AMD EPYC).", "r²SCAN relaxation of one form of the boundary, with single points of it and of the perfect crystal, in our DFT code, 3 runs (97 to 99 atoms): 205 to 327 s each on 16 vCPUs (AMD EPYC).", "r²SCAN single points of the bicrystal and the perfect crystal, in our DFT code, 3 runs (49 to 50 atoms): 1,037 to 2,008 s each on 16 vCPUs (AMD EPYC 9755, Intel Xeon).", "search for the weakest cut, on the learned potential PET-MAD (97 atoms): 80 s on 16 vCPUs (AMD EPYC).", "r²SCAN relaxation and single point of the cleaved cell, in our DFT code, 2 runs (97 atoms): 394 to 396 s each on 32 vCPUs (AMD EPYC 9755, Intel Xeon).", "PBEsol relaxation of the bulk, in our DFT code (1 atoms): 8 s on 16 vCPUs (AMD EPYC).", "PBEsol single points of the bicrystal and the perfect crystal, in our DFT code (49 atoms): 485 s on 16 vCPUs (Intel Xeon).", "PBEsol single point of the cleaved cell, in our DFT code (97 atoms): 459 s on 32 vCPUs (Intel Xeon).", "RPBE relaxation of the bulk, in our DFT code (1 atoms): 9 s on 16 vCPUs (AMD EPYC).", "RPBE single points of the bicrystal and the perfect crystal, in our DFT code (49 atoms): 694 s on 16 vCPUs (Intel Xeon).", "RPBE single point of the cleaved cell, in our DFT code (97 atoms): 231 s on 32 vCPUs (Intel Xeon).", "search for the perfect crystal's weakest flat cut, on the learned potential PET-MAD (46 atoms): 30 s on 8 vCPUs (AMD EPYC).", "r²SCAN relaxation and single point of the cleaved cell, in our DFT code, 2 runs (46 atoms): 88 to 217 s each on 16 vCPUs (AMD EPYC, Intel Xeon)."]}